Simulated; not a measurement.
{"formula": "K2AcRhO5", "space_group": "Immm", "property": "orbital make-up of the electronic states", "method": {"name": "r²SCAN, with Löwdin's projections of the states", "program": "our DFT code", "known_error": "In our tests on 61 crystals, our DFT code and VASP agreed within 0.05 eV on a centre and 1 point on a share nine times in ten, but another choice of orbitals often changes a share by 10 to 60% of itself, and typically moves a centre by 0.1 eV, or by 0.3 for an early metal's d and 0.7 for a metal's p."}, "notes": ["Our DFT code projects the states on free atoms' orbitals, made orthogonal by Löwdin's method, and our own script averages over energy, so counts and shares are approximate.", "A shell's centre is the mean energy of the middle 80% of its filled states, over all its element's atoms, and its marks are the means around their 10% and 90% points. Its count includes its share of the bonds, so a formally empty shell has one too.", "What a shell has below the lowest energy that is counted, as in the 2s bands of N, O and F, is left out, so its count can be short.", "Energies are from the Fermi level, and states are counted down to −12 eV, or −17 for K 3p. A shell may have gaps between its marks, so its centre is a mean and needn't be a level. Weight in a distant band can pull a mark far out, and the centre too.", "Densities of states are of both spins, and are converged to about 5%, except beside narrow peaks and in dips. Those at the Fermi level are averaged over about 0.1 eV, so beside a steep edge they take in its tail.", "The empty d shell of K isn't projected on, though those of Ca, Sr and Ba are. So the other atoms' figures take in part of that weight, and can read up to about a fifth higher than they would beside one of those three.", "The rest of the states lies in shells that aren't named, such as most elements' outer s, or in no orbital, as between the atoms. Most metals' empty p shells aren't projected on, so their neighbours' counts and shares take in part of that weight.", "The d shell of Ac is wide enough to take in part of the neighbours' states, so its weight in the filled states and at the Fermi level can be too high.", "The f shell of Ac is empty in the free atom, so its count is mixed in from other states, and its weight in the filled states and at the Fermi level depends much on the projection.", "The values leave out spin–orbit coupling.", "The remaining notes are on the crystal's structure and ground state.", "Without a U, r²SCAN can turn an insulating oxide or halide with moments into a metal.", "The magnetic orders were compared without spin–orbit coupling, which is strong on Rh, and can change which is lowest.", "r²SCAN can give a metal moments that are too large, or that the real one lacks, and can choose the wrong order."], "structure": {"cell": {"a": 3.8, "b": 5.697, "c": 12.761}, "sites": [["K", "4i", 0, 0, 0.2141], ["Rh", "2b", 0, 0.5, 0.5], ["Ac", "2d", 0.5, 0, 0.5], ["O", "2a", 0, 0, 0], ["O", "8l", 0, 0.245, 0.395]], "relaxed_in": "r²SCAN", "starting_structure": "a calculated one from the Alexandria database"}, "values": {"filled_shells": {"K 3p": {"electrons_per_atom": 5.9, "centre_eV": -12.87, "lower_mark_eV": -13.2, "upper_mark_eV": -12.7}, "Rh 4d": {"electrons_per_atom": 6.7, "centre_eV": -4.39, "lower_mark_eV": -6.5, "upper_mark_eV": -0.6}, "Ac 6d": {"electrons_per_atom": 1.0, "centre_eV": -2.88, "lower_mark_eV": -5.5, "upper_mark_eV": -1.0}, "Ac 5f": {"electrons_per_atom": 0.4, "centre_eV": -2.58, "lower_mark_eV": -5.1, "upper_mark_eV": -0.9}, "O 2p": {"electrons_per_atom": 4.9, "centre_eV": -2.55, "lower_mark_eV": -5.5, "upper_mark_eV": -0.9}}, "states_at_the_fermi_level_per_eV_per_atom": 0.14, "mean_states_per_eV_per_atom_in_ranges_from_the_fermi_level": {"−1.5 to 0 eV": 0.64, "−0.3 to 0 eV": 0.24, "0 to 0.3 eV": 0.28, "0 to 1.5 eV": 0.17}, "shares_at_the_fermi_level_percent": {"O 2p": 48, "Rh 4d": 45, "Ac 6d": 2, "Ac 5f": 1, "the rest": 4}, "states_at_the_fermi_level_per_eV_per_atom_of_its_element": {"Rh 4d": 0.57, "Ac 6d": 0.031, "Ac 5f": 0.007, "O 2p": 0.12}}, "ground_state": {"method": "r²SCAN", "program": "our DFT code", "energy_above_hull_meV_per_atom": 18, "magnetic_order": "antiferromagnetic"}, "notes_on_the_results": {"notes": ["Within 1.5 eV of the Fermi level the density of states, per eV and atom and averaged over about 0.1 eV, is highest (1.15) at −1.45 eV. It stays above half of that from −2.48 to −0.68 eV, which reaches beyond those 1.5 eV. Within 1.5 eV of the Fermi level it is lowest (0.024) at +1.15 eV."]}, "run_times": {"this_property": ["Our DFT code, r²SCAN single point with density of states (18 atoms, 10×10×10 k-mesh, 18×18×18 k-mesh for the density of states, spin-polarised): 10 min on 16 vCPUs (Intel Xeon)."]}}